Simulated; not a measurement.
{"formula": "Sc2ZrCo2", "space_group": "P4/mbm", "property": "relaxed structure and formation energy", "method": {"name": "r²SCAN", "program": "dft", "known_error": "On magnetic metals in our tests, it missed measured formation enthalpies by 0.08 eV per atom and volumes by 2% on average. Its competing phases and elements may have used any of our builds. Put on one zero, their energies agreed within 0.13 meV per atom in nine of ten, but about one magnetic run in fifty ended in another state."}, "notes": ["A learned potential took the relaxation's first steps, and DFT finished it. No distortion of lower symmetry was looked for, except any that an order of spins or orbitals brings, so the crystal may be unstable against one.", "The hull is built from a list of measured and predicted phases of these elements, in the same method. Most of those were relaxed by a learned potential and then loosely by DFT, which in a few left the potential's cell as it was.", "In our tests the cohesive energies of 22 transition metals missed by 0.4 eV per atom on average, and a compound carries its elements' errors in proportion.", "The states at the Fermi level are averaged over about 0.1 eV.", "The formation energy is relative to hcp Sc (ferromagnetic in r²SCAN, unlike the real metal; the moments lower that metal by about 40 meV per Sc atom), ω-Zr (lower in r²SCAN than its usual form) and ferromagnetic fcc Co (lower in r²SCAN than its usual form).", "Our list of phases has no other structure of this formula, so none was compared.", "r²SCAN puts the magnetic metals Cr, Fe and Co too low in energy beside many of their compounds, so one that has been made can seem unstable, most of all where that element is among its competing phases. In our tests, the formation energies of CoSb, Co₂P, Zr₂Co, HfCo₂, FeGe, FeSi and Cr₃Si lay about 0.1 to 0.2 eV per atom above measured ones, but those of Pt's alloys with Cr or Fe (CrPt₃, FePt, FePt₃ and Fe₃Pt) lay about as far below.", "r²SCAN can give a metal moments that are too large, or that the real one lacks, and can choose the wrong order."], "caution": "Some of these results are doubtful; see the notes after them.", "values": {"formation_energy_eV_per_atom": -0.122, "energy_above_hull_meV_per_atom": 153, "cohesive_energy_eV_per_atom": 4.76, "band_gap_eV": 0.0, "states_at_fermi_level_per_eV_per_atom": 0.79, "unenhanced_sommerfeld_coefficient_mJ_per_K2_per_mol_of_atoms": 1.86, "density_g_per_cm3": 5.53, "volume_Å3_per_atom": 17.96, "magnetic_order": "antiferromagnetic", "kind_of_order_is_decided_in_this_method": true, "net_moment_μB_per_formula_unit": 0.0, "dimensions_of_bonding": 3, "is_polar": false, "nearest_neighbours_Å": {"Co–Co": 2.17, "Zr–Co": 2.59, "Sc–Co": 2.86}, "neighbours": {"Sc": "6 Co (2 at 2.86 and 4 at 2.88 Å), 5 Sc (1 at 3.20 and 4 at 3.39 Å) and 4 Zr at 3.21 Å", "Zr": "4 Co at 2.59 Å and 8 Sc at 3.21 Å [cuboctahedron]", "Co": "1 Co at 2.17 Å, 2 Zr at 2.59 Å and 6 Sc (2 at 2.86 and 4 at 2.88 Å)"}, "lowest_mixture_of_other_formulas": [{"formula": "ScZrCo2", "space_group": "Fm-3m", "share_of_atoms": 0.8, "formation_energy_eV_per_atom": -0.344, "structure_is_from": "the Materials Project"}, {"formula": "Sc", "share_of_atoms": 0.2}], "energy_above_that_mixture_meV_per_atom": 153}, "structure": {"cell": {"a": 6.487, "c": 4.268}, "sites": [["Sc", "4g", 0.1745, 0.6745, 0], ["Zr", "2b", 0, 0, 0.5], ["Co", "4h", 0.3815, 0.8815, 0.5]], "relaxed_in": "r²SCAN", "before_relaxation": {"source": "a calculated one from the Alexandria database", "space_group": "P4/mbm", "cell": {"a": 6.49, "c": 4.247}, "sites": [["Sc", "4g", 0.1755, 0.6755, 0], ["Zr", "2b", 0, 0, 0.5], ["Co", "4h", 0.3803, 0.8803, 0.5]]}}, "notes_on_the_results": {"notes": ["In its magnetic order, a distortion strains the crystal by up to 1.1%, which is averaged out in the structure that is given."]}, "run_times": {"relaxation_and_ground_state": ["The learned potential PET-OMat, first guess at the structure, which DFT may not use (10 atoms): 13 s on 4 vCPUs (Intel Xeon).", "r²SCAN single point, 7 runs (10 atoms): from 16 s (250 k-points, light settings) to 87 s (250 k-points, spin-polarised, light settings) on 4 vCPUs (Intel Xeon), summing to 4.7 min.", "r²SCAN single point, 7 runs (spin-polarised): from 10 s (20 atoms, 150 k-points, light settings) to 60 s (20 atoms, 252 k-points) on 16 vCPUs, summing to 3.3 min.", "r²SCAN relaxation, 2 runs (spin-polarised, 6 steps): 28 s (10 atoms, 192 k-points) and 67 s (20 atoms, 108 k-points) on 16 vCPUs (Intel Xeon).", "r²SCAN single point (10 atoms, 250 k-points, spin-polarised, light settings): 5.7 min on 4 vCPUs (Intel Xeon).", "r²SCAN single point, 3 runs (20 atoms, spin-polarised, light settings): from 51 s (5×5×5 k-mesh) to 69 s (150 k-points) on 16 vCPUs (Intel Xeon), summing to 3.0 min.", "r²SCAN single point with band energies (20 atoms, 252 k-points, bands at 138 k-points, spin-polarised): 2.9 min on 16 vCPUs (Intel Xeon).", "Together these used 3.6 vCPU-hours."]}}